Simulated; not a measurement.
{"formula": "Bi2NiO6", "space_group": "Pnnm", "property": "band gap", "method": {"name": "HSE06, without phonons or spin–orbit coupling", "program": "dft", "known_error": "In our tests on 44 magnetic insulators of 3d metals, HSE06 missed the measured gap, mostly an edge of absorption, by 0.7 eV on average, and was usually too wide."}, "notes": ["Whether the gap is direct is judged in the zone of the magnetic cell, which is twice as large as the crystal's primitive cell and folds its bands.", "Spin–orbit coupling, which is left out, may narrow or close this gap.", "In our tests on 266 insulators with bismuth, it took 0.45 eV off the gap in the median, and up to 1.7.", "HSE06 can hold up moments and open a false gap in a compound that is really a metal, as many with one d electron or a mixed valence are.", "HSE06 with spin–orbit coupling isn't set up here for magnets.", "The remaining notes are on the crystal's structure and ground state.", "The ground state's band edges weren't searched for again with spin–orbit coupling, so its gap with that may be too wide. The ground state's two gaps alone don't show whether spin–orbit coupling has inverted the bands.", "r²SCAN+U can choose the wrong magnetic order, or give one to a crystal that really has none."], "structure": {"cell": {"a": 4.891, "b": 5.418, "c": 8.949}, "sites": [["Bi", "4e", 0, 0, 0.1867], ["Ni", "2c", 0, 0.5, 0], ["O", "4g", 0.1969, 0.1779, 0], ["O", "8h", 0.2313, 0.6646, 0.1632]], "relaxed_in": "r²SCAN+U (U = 2.4 eV on Ni)", "starting_structure": "a calculated one from the Alexandria database"}, "values": {"band_gap_eV": 0.62, "gap_type": "indirect", "least_direct_gap_eV": 0.7, "band_gap_with_spin_orbit_eV": null, "sizes_of_the_largest_moments_within_atomic_spheres_μB": {"Ni": 1.68}}, "ground_state": {"method": "r²SCAN+U", "program": "dft", "energy_above_hull_meV_per_atom": 45, "band_gap_eV": 0.23, "band_gap_with_spin_orbit_eV": 0.23, "magnetic_order": "antiferromagnetic"}, "notes_on_the_results": {"notes": ["The remaining notes are on the crystal's structure and ground state.", "Another structure of this formula, one from the Materials Project in space group P4_2/mnm, lies 32 meV per atom below the crystal."]}, "run_times": {"this_property": ["HSE06 single point (36 atoms, 16 k-points, spin-polarised): 10 min on 16 vCPUs (Intel Xeon).", "HSE06 single point (36 atoms, 16 k-points, spin-polarised): 6.2 min on 32 vCPUs (Intel Xeon).", "PBEsol+U single point, 2 runs (36 atoms, 8 k-points, spin-polarised): 16 to 17 s each on 4 vCPUs (AMD EPYC).", "PBEsol+U search for the lowest filling of the orbitals (36 atoms, 8 k-points, spin-polarised, light settings): 14 s on 4 vCPUs (AMD EPYC).", "HSE06 single point with band energies (36 atoms, 16 k-points, bands at 4 k-points, spin-polarised): 7.5 min on 32 vCPUs (Intel Xeon).", "Together these used 10 vCPU-hours."]}}